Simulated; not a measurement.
{"material": "amorphous Si₀.₉Sr₀.₁O₁.₉ on GaN", "family": "amorphous insulators on GaN and silicon carbide", "design": {"channel": "GaN", "host": "Si", "guest": "Sr", "share": 0.1, "nitrogen": 0}, "what": "one periodic stack of amorphous Si₀.₉Sr₀.₁O₁.₉ and GaN(0001), with two interfaces", "formula": "Ga120Sr4H18N120O87Si37", "method": "Quenched from the melt with the learned potential PET-MAD, and partly relaxed in r²SCAN with the channel's inner planes held. The barriers use this stack's line-up, HSE06 edges for the channel, and dielectric-dependent PBE0 edges for the vibrating glass. The channel is two mirrored halves, whose backs are capped with hydrogen and face each other across a gap.", "check_against_measurements": {"summary": "Barriers for holes were compared with 18 photoemission values from three groups, mostly of simple oxides on GaN. A change of insulator within one group's values was 0.63 eV off, against 1.03 eV for predicting no change, but among the metal oxides alone it was hardly better than predicting no change. Barriers for electrons failed the same check (1.6 eV off, no better than no change), and oxynitrides, the interface's own dipole and the other properties are unchecked.", "properties": {"barrier for holes": {"bar": "missed, with an error in a change of 0.63 eV, where 0.5 was allowed and predicting no change gives 1.03", "least_change_taken_as_resolved": "0.65 eV"}}, "failed": {"barrier for electrons": "an error in a change of 1.63 eV, against a bar of 0.50 and 1.60 for predicting no change"}}, "known_limit": "Against 12 measured cases on GaN and SiC, ten of this method's conduction edges were within about 0.8 eV, as often high as low. MgO's was about 3 eV too low, and that of an oxide of Al and Ti 1.5 eV too high. So a change in the barrier for electrons between insulators was no better than predicting none.", "caveats": ["By our own rule, a cell is partly crystallised if its cations' strongest Bragg peak is over half a perfect crystal's. Glassy ones have 0.15 to 0.4 of it, and some lie between.", "The hybrid's gaps of these glasses can miss those of real films by about 2 eV either way. Silica's is 9.9 eV against a measured 8.9 (Afanas'ev and Stesmans, 2000), and MgO's barriers on GaN are 2.3 eV for holes and 0.1 for electrons, against a measured 1.2 and 2.8 (Supardan and colleagues, 2019)."], "against_photoemission": "This very pair wasn't compared. In the check's SiO₂ on GaN, the barrier for holes is within 0.1 eV of the median of 2 series of measurements (whose values span 1.2 eV). This design may miss by another amount.", "quench_ps": 13.8, "partly_crystallised": false, "strongest_bragg_peak_of_the_cations": 0.224, "barriers_ev": {"electrons": 2.669, "holes": 2.698}, "r2scan_gap_at_one_k_point_ev": 2.219, "largest_force_left_ev_angstrom": 0.076, "structure_from_learned_potential": {"lattice_angstrom": [[9.567, 5.524, 0.0], [-9.567, 5.524, 0.0], [0.0, 0.0, 47.459]], "sites_fractional": [["Ga", 0.9873, 0.4932, 0.5936], ["Ga", 0.1618, 0.8243, 0.5955], ["Ga", 0.0103, 0.996, 0.5935], ["Ga", 0.1651, 0.3341, 0.5888], ["Ga", 0.3382, 0.6667, 0.5903], ["Ga", 0.3367, 0.1623, 0.5894], ["Ga", 0.4923, 0.4905, 0.5898], ["Ga", 0.6681, 0.8323, 0.5925], ["Ga", 0.4932, 0.9939, 0.5933], ["Ga", 0.6624, 0.3268, 0.5906], ["Ga", 0.8318, 0.6809, 0.5927], ["Ga", 0.8277, 0.1594, 0.5846], ["N", 0.1612, 0.657, 0.5802], ["N", 0.3259, 0.9869, 0.5778], ["N", 0.1689, 0.1682, 0.5773], ["N", 0.3313, 0.4994, 0.5759], ["N", 0.5019, 0.8336, 0.5767], ["N", 0.5017, 0.329, 0.576], ["N", 0.6593, 0.662, 0.5782], ["N", 0.8411, 0.998, 0.579], ["N", 0.6605, 0.1572, 0.5764], ["N", 0.8283, 0.505, 0.5799], ["N", 0.0039, 0.8302, 0.5776], ["N", 0.9933, 0.3311, 0.5777], ["Ga", 0.1661, 0.6663, 0.538], ["Ga", 0.3318, 0.9965, 0.5371], ["Ga", 0.1669, 0.1662, 0.5366], ["Ga", 0.3338, 0.501, 0.5357], ["Ga", 0.5004, 0.834, 0.5367], ["Ga", 0.5001, 0.3327, 0.5358], ["Ga", 0.6657, 0.666, 0.537], ["Ga", 0.8346, 0.9975, 0.5366], ["Ga", 0.6636, 0.1646, 0.5356], ["Ga", 0.8328, 0.5017, 0.5376], ["Ga", 0.0016, 0.8328, 0.537], ["Ga", 0.0004, 0.335, 0.5359], ["N", 0.0, 0.5, 0.523], ["N", 0.1667, 0.8333, 0.523], ["N", 0.0, 0.0, 0.523], ["N", 0.1667, 0.3333, 0.523], ["N", 0.3333, 0.6667, 0.523], ["N", 0.3333, 0.1667, 0.523], ["N", 0.5, 0.5, 0.523], ["N", 0.6667, 0.8333, 0.523], ["N", 0.5, 0.0, 0.523], ["N", 0.6667, 0.3333, 0.523], ["N", 0.8333, 0.6667, 0.523], ["N", 0.8333, 0.1667, 0.523], ["Ga", 0.0, 0.5, 0.4817], ["Ga", 0.1667, 0.8333, 0.4817], ["Ga", 0.0, 0.0, 0.4817], ["Ga", 0.1667, 0.3333, 0.4817], ["Ga", 0.3333, 0.6667, 0.4817], ["Ga", 0.3333, 0.1667, 0.4817], ["Ga", 0.5, 0.5, 0.4817], ["Ga", 0.6667, 0.8333, 0.4817], ["Ga", 0.5, 0.0, 0.4817], ["Ga", 0.6667, 0.3333, 0.4817], ["Ga", 0.8333, 0.6667, 0.4817], ["Ga", 0.8333, 0.1667, 0.4817], ["N", 0.1667, 0.6667, 0.4683], ["N", 0.3333, 1.0, 0.4683], ["N", 0.1667, 0.1667, 0.4683], ["N", 0.3333, 0.5, 0.4683], ["N", 0.5, 0.8333, 0.4683], ["N", 0.5, 0.3333, 0.4683], ["N", 0.6667, 0.6667, 0.4683], ["N", 0.8333, 1.0, 0.4683], ["N", 0.6667, 0.1667, 0.4683], ["N", 0.8333, 0.5, 0.4683], ["N", 0.0, 0.8333, 0.4683], ["N", 1.0, 0.3333, 0.4683], ["Ga", 0.1667, 0.6667, 0.427], ["Ga", 0.3333, 1.0, 0.427], ["Ga", 0.1667, 0.1667, 0.427], ["Ga", 0.3333, 0.5, 0.427], ["Ga", 0.5, 0.8333, 0.427], ["Ga", 0.5, 0.3333, 0.427], ["Ga", 0.6667, 0.6667, 0.427], ["Ga", 0.8333, 1.0, 0.427], ["Ga", 0.6667, 0.1667, 0.427], ["Ga", 0.8333, 0.5, 0.427], ["Ga", 0.0, 0.8333, 0.427], ["Ga", 1.0, 0.3333, 0.427], ["N", 0.0, 0.5, 0.4135], ["N", 0.1667, 0.8333, 0.4135], ["N", 0.0, 0.0, 0.4135], ["N", 0.1667, 0.3333, 0.4135], ["N", 0.3333, 0.6667, 0.4135], ["N", 0.3333, 0.1667, 0.4135], ["N", 0.5, 0.5, 0.4135], ["N", 0.6667, 0.8333, 0.4135], ["N", 0.5, 0.0, 0.4135], ["N", 0.6667, 0.3333, 0.4135], ["N", 0.8333, 0.6667, 0.4135], ["N", 0.8333, 0.1667, 0.4135], ["Ga", 0.0, 0.5, 0.3723], ["Ga", 0.1667, 0.8333, 0.3723], ["Ga", 0.0, 0.0, 0.3723], ["Ga", 0.1667, 0.3333, 0.3723], ["Ga", 0.3333, 0.6667, 0.3723], ["Ga", 0.3333, 0.1667, 0.3723], ["Ga", 0.5, 0.5, 0.3723], ["Ga", 0.6667, 0.8333, 0.3723], ["Ga", 0.5, 0.0, 0.3723], ["Ga", 0.6667, 0.3333, 0.3723], ["Ga", 0.8333, 0.6667, 0.3723], ["Ga", 0.8333, 0.1667, 0.3723], ["N", 0.1667, 0.6667, 0.3588], ["N", 0.3333, 1.0, 0.3588], ["N", 0.1667, 0.1667, 0.3588], ["N", 0.3333, 0.5, 0.3588], ["N", 0.5, 0.8333, 0.3588], ["N", 0.5, 0.3333, 0.3588], ["N", 0.6667, 0.6667, 0.3588], ["N", 0.8333, 1.0, 0.3588], ["N", 0.6667, 0.1667, 0.3588], ["N", 0.8333, 0.5, 0.3588], ["N", 0.0, 0.8333, 0.3588], ["N", 1.0, 0.3333, 0.3588], ["H", 0.3333, 1.0, 0.3373], ["H", 0.1667, 0.1667, 0.3373], ["H", 0.3333, 0.5, 0.3373], ["H", 0.5, 0.8333, 0.3373], ["H", 0.6667, 0.6667, 0.3373], ["H", 0.6667, 0.1667, 0.3373], ["H", 0.8333, 0.5, 0.3373], ["H", 0.0, 0.8333, 0.3373], ["H", 1.0, 0.3333, 0.3373], ["Ga", 0.0025, 0.505, 0.9998], ["Ga", 0.1719, 0.8361, 0.0078], ["Ga", 0.0139, 0.0156, 0.9981], ["Ga", 0.1719, 0.3407, 0.0021], ["Ga", 0.3373, 0.6713, 0.0012], ["Ga", 0.3407, 0.1699, 0.0002], ["Ga", 0.5007, 0.5, 0.9959], ["Ga", 0.6742, 0.8378, 0.9994], ["Ga", 0.5123, 0.0099, 0.0007], ["Ga", 0.6765, 0.3425, 0.9983], ["Ga", 0.8357, 0.6696, 0.0018], ["Ga", 0.841, 0.1744, 0.0011], ["N", 0.1696, 0.669, 0.0151], ["N", 0.3401, 0.0025, 0.0145], ["N", 0.1767, 0.1733, 0.0143], ["N", 0.3415, 0.507, 0.0134], ["N", 0.5072, 0.8396, 0.013], ["N", 0.5061, 0.3383, 0.0121], ["N", 0.6657, 0.6668, 0.0125], ["N", 0.8426, 0.0047, 0.0128], ["N", 0.6751, 0.1764, 0.014], ["N", 0.8379, 0.5055, 0.0152], ["N", 0.0062, 0.8435, 0.0128], ["N", 0.0057, 0.3418, 0.0145], ["Ga", 0.1663, 0.6645, 0.0559], ["Ga", 0.3361, 0.0023, 0.0557], ["Ga", 0.1678, 0.167, 0.0548], ["Ga", 0.3355, 0.5007, 0.0544], ["Ga", 0.5014, 0.8344, 0.0543], ["Ga", 0.5019, 0.3354, 0.0535], ["Ga", 0.665, 0.6656, 0.0539], ["Ga", 0.8347, 0.0006, 0.0541], ["Ga", 0.6685, 0.1693, 0.0546], ["Ga", 0.8335, 0.4996, 0.055], ["Ga", 0.9988, 0.8349, 0.0551], ["Ga", 0.0005, 0.3346, 0.0549], ["N", 0.0, 0.5, 0.0682], ["N", 0.1667, 0.8333, 0.0682], ["N", 0.0, 0.0, 0.0682], ["N", 0.1667, 0.3333, 0.0682], ["N", 0.3333, 0.6667, 0.0682], ["N", 0.3333, 0.1667, 0.0682], ["N", 0.5, 0.5, 0.0682], ["N", 0.6667, 0.8333, 0.0682], ["N", 0.5, 0.0, 0.0682], ["N", 0.6667, 0.3333, 0.0682], ["N", 0.8333, 0.6667, 0.0682], ["N", 0.8333, 0.1667, 0.0682], ["Ga", 0.0, 0.5, 0.1094], ["Ga", 0.1667, 0.8333, 0.1094], ["Ga", 0.0, 0.0, 0.1094], ["Ga", 0.1667, 0.3333, 0.1094], ["Ga", 0.3333, 0.6667, 0.1094], ["Ga", 0.3333, 0.1667, 0.1094], ["Ga", 0.5, 0.5, 0.1094], ["Ga", 0.6667, 0.8333, 0.1094], ["Ga", 0.5, 0.0, 0.1094], ["Ga", 0.6667, 0.3333, 0.1094], ["Ga", 0.8333, 0.6667, 0.1094], ["Ga", 0.8333, 0.1667, 0.1094], ["N", 0.1667, 0.6667, 0.1229], ["N", 0.3333, 1.0, 0.1229], ["N", 0.1667, 0.1667, 0.1229], ["N", 0.3333, 0.5, 0.1229], ["N", 0.5, 0.8333, 0.1229], ["N", 0.5, 0.3333, 0.1229], ["N", 0.6667, 0.6667, 0.1229], ["N", 0.8333, 1.0, 0.1229], ["N", 0.6667, 0.1667, 0.1229], ["N", 0.8333, 0.5, 0.1229], ["N", 0.0, 0.8333, 0.1229], ["N", 1.0, 0.3333, 0.1229], ["Ga", 0.1667, 0.6667, 0.1642], ["Ga", 0.3333, 1.0, 0.1642], ["Ga", 0.1667, 0.1667, 0.1642], ["Ga", 0.3333, 0.5, 0.1642], ["Ga", 0.5, 0.8333, 0.1642], ["Ga", 0.5, 0.3333, 0.1642], ["Ga", 0.6667, 0.6667, 0.1642], ["Ga", 0.8333, 1.0, 0.1642], ["Ga", 0.6667, 0.1667, 0.1642], ["Ga", 0.8333, 0.5, 0.1642], ["Ga", 0.0, 0.8333, 0.1642], ["Ga", 1.0, 0.3333, 0.1642], ["N", 0.0, 0.5, 0.1777], ["N", 0.1667, 0.8333, 0.1777], ["N", 0.0, 0.0, 0.1777], ["N", 0.1667, 0.3333, 0.1777], ["N", 0.3333, 0.6667, 0.1777], ["N", 0.3333, 0.1667, 0.1777], ["N", 0.5, 0.5, 0.1777], ["N", 0.6667, 0.8333, 0.1777], ["N", 0.5, 0.0, 0.1777], ["N", 0.6667, 0.3333, 0.1777], ["N", 0.8333, 0.6667, 0.1777], ["N", 0.8333, 0.1667, 0.1777], ["Ga", 0.0, 0.5, 0.2189], ["Ga", 0.1667, 0.8333, 0.2189], ["Ga", 0.0, 0.0, 0.2189], ["Ga", 0.1667, 0.3333, 0.2189], ["Ga", 0.3333, 0.6667, 0.2189], ["Ga", 0.3333, 0.1667, 0.2189], ["Ga", 0.5, 0.5, 0.2189], ["Ga", 0.6667, 0.8333, 0.2189], ["Ga", 0.5, 0.0, 0.2189], ["Ga", 0.6667, 0.3333, 0.2189], ["Ga", 0.8333, 0.6667, 0.2189], ["Ga", 0.8333, 0.1667, 0.2189], ["N", 0.1667, 0.6667, 0.2324], ["N", 0.3333, 1.0, 0.2324], ["N", 0.1667, 0.1667, 0.2324], ["N", 0.3333, 0.5, 0.2324], ["N", 0.5, 0.8333, 0.2324], ["N", 0.5, 0.3333, 0.2324], ["N", 0.6667, 0.6667, 0.2324], ["N", 0.8333, 1.0, 0.2324], ["N", 0.6667, 0.1667, 0.2324], ["N", 0.8333, 0.5, 0.2324], ["N", 0.0, 0.8333, 0.2324], ["N", 1.0, 0.3333, 0.2324], ["H", 0.3333, 1.0, 0.2539], ["H", 0.1667, 0.1667, 0.2539], ["H", 0.3333, 0.5, 0.2539], ["H", 0.5, 0.8333, 0.2539], ["H", 0.6667, 0.6667, 0.2539], ["H", 0.6667, 0.1667, 0.2539], ["H", 0.8333, 0.5, 0.2539], ["H", 0.0, 0.8333, 0.2539], ["H", 1.0, 0.3333, 0.2539], ["Si", 0.3057, 0.3715, 0.6437], ["O", 0.6585, 0.6261, 0.8048], ["Si", 0.2382, 0.0865, 0.6461], ["O", 0.4879, 0.8338, 0.9289], ["O", 0.3526, 0.1427, 0.9624], ["O", 0.2264, 0.9739, 0.6699], ["O", 0.7555, 0.2994, 0.7443], ["O", 0.0652, 0.7048, 0.8431], ["O", 0.8999, 0.0114, 0.6654], ["Si", 0.0629, 0.4576, 0.8468], ["O", 0.1237, 0.759, 0.634], ["O", 0.8299, 0.1068, 0.711], ["O", 0.4549, 0.752, 0.8747], ["Si", 0.4286, 0.4187, 0.9262], ["O", 0.5447, 0.2133, 0.7103], ["O", 0.4169, 0.2293, 0.8644], ["Si", 0.8093, 0.2856, 0.8817], ["Si", 0.7966, 0.3278, 0.6476], ["Si", 0.8669, 0.1685, 0.9311], ["O", 0.0144, 0.183, 0.9209], ["O", 0.1546, 0.5217, 0.7139], ["Si", 0.9274, 0.1585, 0.8457], ["O", 0.6594, 0.8549, 0.8162], ["O", 0.0679, 0.7234, 0.7868], ["O", 0.2796, 0.2711, 0.9241], ["O", 0.9411, 0.448, 0.6325], ["Sr", 0.202, 0.1957, 0.7691], ["O", 0.2976, 0.6661, 0.9643], ["O", 0.8496, 0.2861, 0.9138], ["Si", 0.8515, 0.5295, 0.9499], ["O", 0.6658, 0.2903, 0.8794], ["O", 0.6625, 0.7652, 0.907], ["O", 0.054, 0.2836, 0.6891], ["O", 0.8515, 0.8095, 0.84], ["Si", 0.4079, 0.458, 0.6971], ["O", 0.7049, 0.485, 0.7195], ["O", 0.7052, 0.7461, 0.6731], ["Si", 0.1574, 0.857, 0.8563], ["O", 0.1739, 0.365, 0.627], ["O", 0.2845, 0.8893, 0.9432], ["Si", 0.104, 0.813, 0.6649], ["O", 0.5009, 0.6105, 0.7098], ["O", 0.6159, 0.0506, 0.799], ["O", 0.0625, 0.3125, 0.8452], ["Si", 0.4701, 0.0484, 0.7924], ["Sr", 0.1625, 0.5501, 0.6574], ["O", 0.4676, 0.9541, 0.6313], ["O", 0.5331, 0.0508, 0.963], ["O", 0.8745, 0.1021, 0.8143], ["O", 0.4325, 0.1044, 0.8203], ["Sr", 0.784, 0.561, 0.8741], ["Si", 0.7963, 0.4624, 0.7429], ["Si", 0.1087, 0.6395, 0.7202], ["Si", 0.4998, 0.8341, 0.6413], ["Si", 0.2962, 0.7161, 0.8785], ["O", 0.0428, 0.4999, 0.8151], ["Si", 0.6968, 0.5025, 0.8033], ["O", 0.1673, 0.3305, 0.9646], ["O", 0.0693, 0.0512, 0.9592], ["O", 0.8366, 0.7972, 0.6233], ["Si", 0.6882, 0.7385, 0.829], ["O", 0.2111, 0.7649, 0.7405], ["O", 0.2852, 0.3667, 0.7197], ["Si", 0.4134, 0.0593, 0.9457], ["O", 0.8292, 0.2068, 0.6592], ["O", 0.6726, 0.8482, 0.721], ["O", 0.7112, 0.3905, 0.9608], ["Si", 0.9946, 0.9338, 0.8532], ["O", 0.671, 0.2721, 0.6261], ["O", 0.0954, 0.0083, 0.6276], ["O", 0.501, 0.394, 0.6852], ["O", 0.1706, 0.9723, 0.7625], ["Si", 0.1286, 0.3589, 0.7197], ["Si", 0.5956, 0.1725, 0.7387], ["Si", 0.7286, 0.0004, 0.7977], ["O", 0.333, 0.4799, 0.6698], ["O", 0.4522, 0.1146, 0.9131], ["Si", 0.5958, 0.7566, 0.6936], ["O", 0.7479, 0.3865, 0.6745], ["Sr", 0.0306, 0.8359, 0.9323], ["O", 0.3721, 0.6842, 0.6289], ["O", 0.927, 0.4304, 0.8661], ["O", 0.8578, 0.1845, 0.9637], ["Si", 0.6472, 0.8659, 0.9312], ["O", 0.8427, 0.5594, 0.8204], ["O", 0.5417, 0.3867, 0.9093], ["O", 0.5936, 0.0269, 0.7364], ["O", 0.9558, 0.8015, 0.671], ["O", 0.2498, 0.2249, 0.6605], ["O", 0.8773, 0.5791, 0.9174], ["O", 0.9584, 0.5616, 0.736], ["O", 0.5895, 0.3742, 0.8225], ["Si", 0.0074, 0.625, 0.8131], ["O", 0.2052, 0.5777, 0.8601], ["Si", 0.1364, 0.2081, 0.9432], ["O", 0.5043, 0.8103, 0.6757], ["Si", 0.7236, 0.9985, 0.7336], ["O", 0.0427, 0.8644, 0.8797], ["O", 0.8024, 0.1584, 0.8634], ["Si", 0.1977, 0.8485, 0.7678], ["O", 0.1376, 0.966, 0.8359], ["O", 0.4982, 0.1559, 0.766], ["O", 0.9919, 0.5349, 0.9625], ["O", 0.6046, 0.6497, 0.8575], ["O", 0.8556, 0.6718, 0.9638], ["Si", 0.8504, 0.8461, 0.6564], ["Si", 0.327, 0.764, 0.9382], ["O", 0.063, 0.287, 0.7483], ["Si", 0.5321, 0.6704, 0.8863], ["O", 0.3708, 0.1417, 0.6259], ["Si", 0.9038, 0.1467, 0.6802], ["O", 0.2914, 0.8585, 0.8689], ["O", 0.7447, 0.0206, 0.9193], ["O", 0.7377, 0.4882, 0.7721], ["O", 0.9778, 0.062, 0.8618], ["O", 0.6506, 0.8716, 0.6289], ["O", 0.4464, 0.4324, 0.626], ["O", 0.6899, 0.8385, 0.9614], ["O", 0.2366, 0.6837, 0.9102], ["O", 0.1124, 0.7044, 0.6886], ["Si", 0.5101, 0.2467, 0.892], ["O", 0.4794, 0.4834, 0.957], ["Si", 0.4269, 0.2443, 0.8294], ["Si", 0.6243, 0.3678, 0.6953], ["O", 0.3428, 0.8933, 0.7858], ["O", 0.425, 0.531, 0.9032], ["O", 0.3158, 0.2669, 0.8137], ["O", 0.7758, 0.9953, 0.7658]]}, "structure_after_r2scan": {"lattice_angstrom": [[9.567, 5.524, 0.0], [-9.567, 5.524, 0.0], [0.0, 0.0, 47.459]], "sites_fractional": [["Ga", 0.9829, 0.4897, 0.5933], ["Ga", 0.1581, 0.8212, 0.5953], ["Ga", 0.0086, 0.9962, 0.5928], ["Ga", 0.1625, 0.3326, 0.5883], ["Ga", 0.3345, 0.6646, 0.59], ["Ga", 0.3341, 0.1598, 0.5896], ["Ga", 0.489, 0.4878, 0.5898], ["Ga", 0.6635, 0.8278, 0.5922], ["Ga", 0.4915, 0.9919, 0.5932], ["Ga", 0.6601, 0.3258, 0.5901], ["Ga", 0.8282, 0.6772, 0.5928], ["Ga", 0.8266, 0.1575, 0.5849], ["N", 0.1573, 0.6547, 0.5802], ["N", 0.3243, 0.9849, 0.5779], ["N", 0.1674, 0.1669, 0.5772], ["N", 0.329, 0.4982, 0.5758], ["N", 0.4992, 0.8316, 0.5766], ["N", 0.4982, 0.3264, 0.5761], ["N", 0.6561, 0.6588, 0.578], ["N", 0.8373, 0.9945, 0.5791], ["N", 0.6597, 0.1563, 0.5767], ["N", 0.8258, 0.5028, 0.5795], ["N", 0.0008, 0.8287, 0.5778], ["N", 0.991, 0.3294, 0.5774], ["Ga", 0.1654, 0.666, 0.5379], ["Ga", 0.3317, 0.9964, 0.5372], ["Ga", 0.167, 0.1663, 0.5365], ["Ga", 0.3338, 0.501, 0.5357], ["Ga", 0.5, 0.8338, 0.5366], ["Ga", 0.4996, 0.3325, 0.5359], ["Ga", 0.6652, 0.6655, 0.5369], ["Ga", 0.8342, 0.9972, 0.5366], ["Ga", 0.6636, 0.1645, 0.5358], ["Ga", 0.8326, 0.5017, 0.5375], ["Ga", 0.0012, 0.8325, 0.5371], ["Ga", 0.0, 0.3347, 0.5358], ["N", 0.0, 0.5, 0.523], ["N", 0.1667, 0.8333, 0.523], ["N", 0.0, 0.0, 0.523], ["N", 0.1667, 0.3333, 0.523], ["N", 0.3333, 0.6667, 0.523], ["N", 0.3333, 0.1667, 0.523], ["N", 0.5, 0.5, 0.523], ["N", 0.6667, 0.8333, 0.523], ["N", 0.5, 0.0, 0.523], ["N", 0.6667, 0.3333, 0.523], ["N", 0.8333, 0.6667, 0.523], ["N", 0.8333, 0.1667, 0.523], ["Ga", 0.0, 0.5, 0.4817], ["Ga", 0.1667, 0.8333, 0.4817], ["Ga", 0.0, 0.0, 0.4817], ["Ga", 0.1667, 0.3333, 0.4817], ["Ga", 0.3333, 0.6667, 0.4817], ["Ga", 0.3333, 0.1667, 0.4817], ["Ga", 0.5, 0.5, 0.4817], ["Ga", 0.6667, 0.8333, 0.4817], ["Ga", 0.5, 0.0, 0.4817], ["Ga", 0.6667, 0.3333, 0.4817], ["Ga", 0.8333, 0.6667, 0.4817], ["Ga", 0.8333, 0.1667, 0.4817], ["N", 0.1667, 0.6667, 0.4683], ["N", 0.3333, 1.0, 0.4683], ["N", 0.1667, 0.1667, 0.4683], ["N", 0.3333, 0.5, 0.4683], ["N", 0.5, 0.8333, 0.4683], ["N", 0.5, 0.3333, 0.4683], ["N", 0.6667, 0.6667, 0.4683], ["N", 0.8333, 1.0, 0.4683], ["N", 0.6667, 0.1667, 0.4683], ["N", 0.8333, 0.5, 0.4683], ["N", 0.0, 0.8333, 0.4683], ["N", 1.0, 0.3333, 0.4683], ["Ga", 0.1667, 0.6667, 0.427], ["Ga", 0.3333, 1.0, 0.427], ["Ga", 0.1667, 0.1667, 0.427], ["Ga", 0.3333, 0.5, 0.427], ["Ga", 0.5, 0.8333, 0.427], ["Ga", 0.5, 0.3333, 0.427], ["Ga", 0.6667, 0.6667, 0.427], ["Ga", 0.8333, 1.0, 0.427], ["Ga", 0.6667, 0.1667, 0.427], ["Ga", 0.8333, 0.5, 0.427], ["Ga", 0.0, 0.8333, 0.427], ["Ga", 1.0, 0.3333, 0.427], ["N", 0.0, 0.5, 0.4135], ["N", 0.1667, 0.8333, 0.4135], ["N", 0.0, 0.0, 0.4135], ["N", 0.1667, 0.3333, 0.4135], ["N", 0.3333, 0.6667, 0.4135], ["N", 0.3333, 0.1667, 0.4135], ["N", 0.5, 0.5, 0.4135], ["N", 0.6667, 0.8333, 0.4135], ["N", 0.5, 0.0, 0.4135], ["N", 0.6667, 0.3333, 0.4135], ["N", 0.8333, 0.6667, 0.4135], ["N", 0.8333, 0.1667, 0.4135], ["Ga", 0.0, 0.5, 0.3723], ["Ga", 0.1667, 0.8333, 0.3723], ["Ga", 0.0, 0.0, 0.3723], ["Ga", 0.1667, 0.3333, 0.3723], ["Ga", 0.3333, 0.6667, 0.3723], ["Ga", 0.3333, 0.1667, 0.3723], ["Ga", 0.5, 0.5, 0.3723], ["Ga", 0.6667, 0.8333, 0.3723], ["Ga", 0.5, 0.0, 0.3723], ["Ga", 0.6667, 0.3333, 0.3723], ["Ga", 0.8333, 0.6667, 0.3723], ["Ga", 0.8333, 0.1667, 0.3723], ["N", 0.1667, 0.6667, 0.3588], ["N", 0.3333, 1.0, 0.3588], ["N", 0.1667, 0.1667, 0.3588], ["N", 0.3333, 0.5, 0.3588], ["N", 0.5, 0.8333, 0.3588], ["N", 0.5, 0.3333, 0.3588], ["N", 0.6667, 0.6667, 0.3588], ["N", 0.8333, 1.0, 0.3588], ["N", 0.6667, 0.1667, 0.3588], ["N", 0.8333, 0.5, 0.3588], ["N", 0.0, 0.8333, 0.3588], ["N", 1.0, 0.3333, 0.3588], ["H", 0.3333, 1.0, 0.3373], ["H", 0.1667, 0.1667, 0.3373], ["H", 0.3333, 0.5, 0.3373], ["H", 0.5, 0.8333, 0.3373], ["H", 0.6667, 0.6667, 0.3373], ["H", 0.6667, 0.1667, 0.3373], ["H", 0.8333, 0.5, 0.3373], ["H", 0.0, 0.8333, 0.3373], ["H", 1.0, 0.3333, 0.3373], ["Ga", 0.0015, 0.5051, 0.9996], ["Ga", 0.1714, 0.8367, 0.0076], ["Ga", 0.0123, 0.0167, 0.9981], ["Ga", 0.171, 0.3414, 0.0022], ["Ga", 0.3365, 0.672, 0.0009], ["Ga", 0.3394, 0.1701, 0.0], ["Ga", 0.4993, 0.5003, 0.9957], ["Ga", 0.672, 0.8378, 0.9992], ["Ga", 0.5113, 0.0111, 0.0004], ["Ga", 0.6757, 0.3434, 0.9981], ["Ga", 0.8348, 0.6703, 0.0018], ["Ga", 0.8396, 0.1747, 0.0009], ["N", 0.1686, 0.669, 0.0149], ["N", 0.3396, 0.0035, 0.0144], ["N", 0.1757, 0.1739, 0.0141], ["N", 0.3409, 0.5077, 0.0132], ["N", 0.5062, 0.8407, 0.0128], ["N", 0.5051, 0.3387, 0.0119], ["N", 0.6646, 0.6672, 0.0123], ["N", 0.8409, 0.0049, 0.0126], ["N", 0.6741, 0.1771, 0.0139], ["N", 0.8375, 0.5062, 0.0151], ["N", 0.0057, 0.8448, 0.0126], ["N", 0.0042, 0.3416, 0.0144], ["Ga", 0.1661, 0.6645, 0.0558], ["Ga", 0.3361, 0.0024, 0.0557], ["Ga", 0.1677, 0.1672, 0.0548], ["Ga", 0.3355, 0.5009, 0.0543], ["Ga", 0.5012, 0.8346, 0.0543], ["Ga", 0.5018, 0.3354, 0.0535], ["Ga", 0.6646, 0.6656, 0.0538], ["Ga", 0.8344, 0.0006, 0.0541], ["Ga", 0.6682, 0.1693, 0.0545], ["Ga", 0.8334, 0.4996, 0.055], ["Ga", 0.9989, 0.8351, 0.0551], ["Ga", 0.0001, 0.3346, 0.0549], ["N", 0.0, 0.5, 0.0682], ["N", 0.1667, 0.8333, 0.0682], ["N", 0.0, 0.0, 0.0682], ["N", 0.1667, 0.3333, 0.0682], ["N", 0.3333, 0.6667, 0.0682], ["N", 0.3333, 0.1667, 0.0682], ["N", 0.5, 0.5, 0.0682], ["N", 0.6667, 0.8333, 0.0682], ["N", 0.5, 0.0, 0.0682], ["N", 0.6667, 0.3333, 0.0682], ["N", 0.8333, 0.6667, 0.0682], ["N", 0.8333, 0.1667, 0.0682], ["Ga", 0.0, 0.5, 0.1094], ["Ga", 0.1667, 0.8333, 0.1094], ["Ga", 0.0, 0.0, 0.1094], ["Ga", 0.1667, 0.3333, 0.1094], ["Ga", 0.3333, 0.6667, 0.1094], ["Ga", 0.3333, 0.1667, 0.1094], ["Ga", 0.5, 0.5, 0.1094], ["Ga", 0.6667, 0.8333, 0.1094], ["Ga", 0.5, 0.0, 0.1094], ["Ga", 0.6667, 0.3333, 0.1094], ["Ga", 0.8333, 0.6667, 0.1094], ["Ga", 0.8333, 0.1667, 0.1094], ["N", 0.1667, 0.6667, 0.1229], ["N", 0.3333, 1.0, 0.1229], ["N", 0.1667, 0.1667, 0.1229], ["N", 0.3333, 0.5, 0.1229], ["N", 0.5, 0.8333, 0.1229], ["N", 0.5, 0.3333, 0.1229], ["N", 0.6667, 0.6667, 0.1229], ["N", 0.8333, 1.0, 0.1229], ["N", 0.6667, 0.1667, 0.1229], ["N", 0.8333, 0.5, 0.1229], ["N", 0.0, 0.8333, 0.1229], ["N", 1.0, 0.3333, 0.1229], ["Ga", 0.1667, 0.6667, 0.1642], ["Ga", 0.3333, 1.0, 0.1642], ["Ga", 0.1667, 0.1667, 0.1642], ["Ga", 0.3333, 0.5, 0.1642], ["Ga", 0.5, 0.8333, 0.1642], ["Ga", 0.5, 0.3333, 0.1642], ["Ga", 0.6667, 0.6667, 0.1642], ["Ga", 0.8333, 1.0, 0.1642], ["Ga", 0.6667, 0.1667, 0.1642], ["Ga", 0.8333, 0.5, 0.1642], ["Ga", 0.0, 0.8333, 0.1642], ["Ga", 1.0, 0.3333, 0.1642], ["N", 0.0, 0.5, 0.1777], ["N", 0.1667, 0.8333, 0.1777], ["N", 0.0, 0.0, 0.1777], ["N", 0.1667, 0.3333, 0.1777], ["N", 0.3333, 0.6667, 0.1777], ["N", 0.3333, 0.1667, 0.1777], ["N", 0.5, 0.5, 0.1777], ["N", 0.6667, 0.8333, 0.1777], ["N", 0.5, 0.0, 0.1777], ["N", 0.6667, 0.3333, 0.1777], ["N", 0.8333, 0.6667, 0.1777], ["N", 0.8333, 0.1667, 0.1777], ["Ga", 0.0, 0.5, 0.2189], ["Ga", 0.1667, 0.8333, 0.2189], ["Ga", 0.0, 0.0, 0.2189], ["Ga", 0.1667, 0.3333, 0.2189], ["Ga", 0.3333, 0.6667, 0.2189], ["Ga", 0.3333, 0.1667, 0.2189], ["Ga", 0.5, 0.5, 0.2189], ["Ga", 0.6667, 0.8333, 0.2189], ["Ga", 0.5, 0.0, 0.2189], ["Ga", 0.6667, 0.3333, 0.2189], ["Ga", 0.8333, 0.6667, 0.2189], ["Ga", 0.8333, 0.1667, 0.2189], ["N", 0.1667, 0.6667, 0.2324], ["N", 0.3333, 1.0, 0.2324], ["N", 0.1667, 0.1667, 0.2324], ["N", 0.3333, 0.5, 0.2324], ["N", 0.5, 0.8333, 0.2324], ["N", 0.5, 0.3333, 0.2324], ["N", 0.6667, 0.6667, 0.2324], ["N", 0.8333, 1.0, 0.2324], ["N", 0.6667, 0.1667, 0.2324], ["N", 0.8333, 0.5, 0.2324], ["N", 0.0, 0.8333, 0.2324], ["N", 1.0, 0.3333, 0.2324], ["H", 0.3333, 1.0, 0.2539], ["H", 0.1667, 0.1667, 0.2539], ["H", 0.3333, 0.5, 0.2539], ["H", 0.5, 0.8333, 0.2539], ["H", 0.6667, 0.6667, 0.2539], ["H", 0.6667, 0.1667, 0.2539], ["H", 0.8333, 0.5, 0.2539], ["H", 0.0, 0.8333, 0.2539], ["H", 1.0, 0.3333, 0.2539], ["Si", 0.2951, 0.3665, 0.6435], ["O", 0.6468, 0.6206, 0.8046], ["Si", 0.2212, 0.0802, 0.6464], ["O", 0.4838, 0.8396, 0.9275], ["O", 0.3431, 0.1399, 0.9621], ["O", 0.2106, 0.9693, 0.6704], ["O", 0.7378, 0.29, 0.7446], ["O", 0.0485, 0.699, 0.8434], ["O", 0.8785, 0.9963, 0.6655], ["Si", 0.0518, 0.4543, 0.8465], ["O", 0.1152, 0.7569, 0.6343], ["O", 0.8072, 0.0975, 0.7098], ["O", 0.4451, 0.7502, 0.8738], ["Si", 0.4205, 0.4189, 0.9261], ["O", 0.5283, 0.2038, 0.7102], ["O", 0.4038, 0.225, 0.8641], ["Si", 0.7966, 0.2829, 0.8811], ["Si", 0.7836, 0.3207, 0.6474], ["Si", 0.8586, 0.1684, 0.9308], ["O", 0.0098, 0.1926, 0.9205], ["O", 0.1353, 0.508, 0.7129], ["Si", 0.9136, 0.1552, 0.8451], ["O", 0.6468, 0.8491, 0.8154], ["O", 0.0513, 0.7198, 0.7872], ["O", 0.2717, 0.2717, 0.924], ["O", 0.9296, 0.44, 0.6323], ["Sr", 0.1876, 0.186, 0.7677], ["O", 0.2998, 0.6691, 0.9638], ["O", 0.8316, 0.2795, 0.9134], ["Si", 0.849, 0.5301, 0.9498], ["O", 0.655, 0.2912, 0.8786], ["O", 0.6525, 0.762, 0.9063], ["O", 0.0355, 0.2695, 0.6883], ["O", 0.8392, 0.8051, 0.8396], ["Si", 0.3926, 0.4486, 0.697], ["O", 0.687, 0.4742, 0.7196], ["O", 0.6903, 0.7303, 0.6743], ["Si", 0.1421, 0.8513, 0.8562], ["O", 0.165, 0.3614, 0.6265], ["O", 0.279, 0.8885, 0.9429], ["Si", 0.0918, 0.8073, 0.6653], ["O", 0.4828, 0.5998, 0.7105], ["O", 0.6006, 0.0439, 0.7986], ["O", 0.0498, 0.3084, 0.8447], ["Si", 0.4539, 0.0403, 0.7925], ["Sr", 0.1522, 0.5466, 0.6571], ["O", 0.4729, 0.955, 0.6312], ["O", 0.5278, 0.0526, 0.9627], ["O", 0.8598, 0.0984, 0.8138], ["O", 0.4175, 0.0965, 0.8206], ["Sr", 0.7765, 0.5625, 0.8744], ["Si", 0.7808, 0.4536, 0.7428], ["Si", 0.0939, 0.6284, 0.7201], ["Si", 0.4936, 0.8276, 0.6414], ["Si", 0.286, 0.7133, 0.878], ["O", 0.0319, 0.4973, 0.8149], ["Si", 0.6832, 0.4957, 0.8032], ["O", 0.1603, 0.3325, 0.9647], ["O", 0.0598, 0.0534, 0.9587], ["O", 0.8243, 0.7778, 0.6246], ["Si", 0.6759, 0.7335, 0.8286], ["O", 0.1965, 0.7481, 0.7414], ["O", 0.2668, 0.3543, 0.7187], ["Si", 0.407, 0.0592, 0.9454], ["O", 0.8132, 0.1948, 0.6573], ["O", 0.6573, 0.8385, 0.7216], ["O", 0.7076, 0.3919, 0.9606], ["Si", 0.981, 0.93, 0.8531], ["O", 0.6574, 0.2756, 0.6263], ["O", 0.0772, 0.0057, 0.6283], ["O", 0.488, 0.387, 0.685], ["O", 0.1589, 0.9626, 0.7604], ["Si", 0.1096, 0.3452, 0.7187], ["Si", 0.5782, 0.163, 0.7388], ["Si", 0.7146, 0.9954, 0.7972], ["O", 0.322, 0.4753, 0.6694], ["O", 0.4429, 0.1135, 0.9126], ["Si", 0.5817, 0.7453, 0.6943], ["O", 0.7362, 0.3752, 0.6753], ["Sr", 0.0258, 0.8387, 0.9325], ["O", 0.3607, 0.6821, 0.6288], ["O", 0.9168, 0.4275, 0.8661], ["O", 0.8465, 0.1826, 0.9634], ["Si", 0.6403, 0.864, 0.9307], ["O", 0.8274, 0.55, 0.8208], ["O", 0.5317, 0.3862, 0.9087], ["O", 0.5754, 0.0168, 0.7364], ["O", 0.9429, 0.7928, 0.6721], ["O", 0.2381, 0.221, 0.6607], ["O", 0.8741, 0.581, 0.9174], ["O", 0.9415, 0.5522, 0.7349], ["O", 0.5722, 0.3659, 0.8213], ["Si", 0.9923, 0.6195, 0.8132], ["O", 0.1946, 0.5748, 0.8597], ["Si", 0.1287, 0.2112, 0.943], ["O", 0.4953, 0.8027, 0.6758], ["Si", 0.7063, 0.9901, 0.7333], ["O", 0.0283, 0.8603, 0.8797], ["O", 0.7886, 0.1558, 0.8627], ["Si", 0.1831, 0.8385, 0.7675], ["O", 0.1236, 0.9609, 0.8358], ["O", 0.4806, 0.147, 0.766], ["O", 0.9884, 0.5326, 0.9622], ["O", 0.5922, 0.6454, 0.857], ["O", 0.8545, 0.6729, 0.9639], ["Si", 0.8335, 0.8311, 0.6569], ["Si", 0.3233, 0.7648, 0.9377], ["O", 0.0439, 0.273, 0.7473], ["Si", 0.5211, 0.6681, 0.8858], ["O", 0.353, 0.1306, 0.6263], ["Si", 0.8843, 0.134, 0.6793], ["O", 0.2777, 0.8539, 0.8683], ["O", 0.7461, 0.0165, 0.9187], ["O", 0.7279, 0.4849, 0.7721], ["O", 0.9621, 0.0573, 0.8613], ["O", 0.6406, 0.8526, 0.6292], ["O", 0.4353, 0.4261, 0.6257], ["O", 0.6787, 0.8333, 0.9609], ["O", 0.2308, 0.6826, 0.91], ["O", 0.1029, 0.6992, 0.6889], ["Si", 0.4993, 0.2458, 0.8914], ["O", 0.4737, 0.4828, 0.9568], ["Si", 0.4112, 0.237, 0.829], ["Si", 0.6096, 0.3581, 0.6952], ["O", 0.327, 0.8848, 0.786], ["O", 0.4145, 0.5305, 0.9032], ["O", 0.2987, 0.2563, 0.813], ["O", 0.7619, 0.9908, 0.7653]]}, "definitions": "The barrier for holes is the channel's valence edge less the insulator's, and that for electrons is the insulator's conduction edge less the channel's. By our own rule, the glass's valence edge passes over one filled level for every 20 anions, which in oxides usually puts it 0.2 to 0.7 eV under the highest, and with nitrogen can put it further. Its conduction edge passes over up to as many empty levels that are spread over fewer than ten atoms.", "run_times": ["r²SCAN and HSE06 on the channel's crystal (4 atoms): 11 s on 16 vCPUs (Intel Xeon).", "melt, quench and vibrations of the glass with PET-MAD, 6 runs (116 atoms): 1,965 to 3,151 s each on 4 vCPUs (AMD EPYC).", "r²SCAN relaxation of the glass in the DFT code, 6 runs (116 atoms): 172 to 852 s each on 16 vCPUs (AMD EPYC, Intel Xeon).", "levels of the glass in the DFT code, once with HSE06 and twice with dielectric-dependent PBE0, 6 runs (116 atoms): 213 to 547 s each on 16 vCPUs (AMD EPYC, Intel Xeon).", "melt and quench of the insulator on the channel with PET-MAD, 10 runs (296 atoms): 1,206 to 2,821 s each on 16 vCPUs (AMD EPYC).", "r²SCAN relaxation of the stack in the DFT code, 10 runs (386 atoms): 437 to 824 s each on 16 vCPUs (AMD EPYC, Intel Xeon)."]}